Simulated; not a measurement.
{"formula": "Y2Ru2Sn", "space_group": "Immm", "property": "electric field gradients and quadrupole couplings", "method": {"name": "r²SCAN", "program": "dft", "known_error": "In our tests on 74 crystals, 83 quadrupole couplings of various elements lay typically 10% from the measured ones, and within 25% four times in five, though small ones can be far off."}, "notes": ["The gradients are for atoms at rest. Vzz is the tensor's principal value of largest size. A coupling is the size of eQVzz/h, for the isotope's tabulated quadrupole moment Q (Stone, IAEA, INDC(NDS)-0833, 2021).", "Spin–orbit coupling is left out, which can move the gradients at and beside Sn. In our tests it moved some heavy elements' by next to nothing, and Bi's in Bi₂Se₃ by over half."], "caution": "Some of these results are doubtful; see the notes after them.", "structure": {"cell": {"a": 4.367, "b": 5.761, "c": 8.534}, "sites": [["Y", "4i", 0, 0, 0.2913], ["Ru", "4g", 0, 0.2925, 0], ["Sn", "2b", 0, 0.5, 0.5]], "relaxed_in": "r²SCAN", "starting_structure": "a calculated one from the Alexandria database"}, "values": {"sites": {"Y": {"Vzz_1e21_V_per_m2": -6.11, "asymmetry": 0.38}, "Ru": {"Vzz_1e21_V_per_m2": 1.35, "asymmetry": 0.63, "Vzz_axis": "along a", "isotope": "101Ru", "quadrupole_coupling_size_MHz": 15.0, "highest_NQR_line_MHz": 4.23}, "Sn": {"Vzz_1e21_V_per_m2": 17.1, "asymmetry": 0.82}}}, "ground_state": {"method": "r²SCAN", "program": "dft", "energy_above_hull_meV_per_atom": 46, "magnetic_order": "none"}, "notes_on_the_results": {"notes": ["At Ru, a coarser mesh of k-points changes the gradient by 7%.", "By Löwdin's projections, Ru's d orbitals hold 7.51 electrons, and dxy + dx²−y² − (dxz + dyz)/2 − dz² is +0.07, with z along the axis of Vzz. These counts move charge from anions to cations, so they compare only between sites with like neighbours, and to about 0.03 electron. A positive imbalance makes Vzz more positive, but uneven p orbitals, which aren't counted, often outweigh it.", "At Y and Sn, a coarser mesh of k-points may change the gradient by up to a quarter, or by 0.04 × 10²¹ V/m² where it is small.", "Where the asymmetry is near 1, Vzz's sign and axis say little."]}, "run_times": {"this_property": ["r²SCAN single point with electric field gradients (5 atoms, 4,000 k-points): 16 s on 16 vCPUs (Intel Xeon).", "r²SCAN single point with electric field gradients (5 atoms, 1,728 k-points): 22 s on 4 vCPUs (AMD EPYC).", "r²SCAN single point (5 atoms, 864 k-points): 17 s on 4 vCPUs (AMD EPYC).", "Together these used 6.9 vCPU-minutes."]}}